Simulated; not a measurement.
{"formula": "SrCu2Sn2", "space_group": "C2/m", "property": "plasma frequency and Fermi velocity", "method": {"name": "r²SCAN", "program": "The DFT code and BoltzTraP2 26.3.1", "known_error": "In our tests on 28 metals, its plasma frequencies missed the measured ones by 13% in the median and were mostly too high, most of all in the magnets Fe and FeSn, at 1.7 and 2.6 times the measured."}, "notes": ["BoltzTraP2 interpolated the bands from 512 irreducible k-points. The sums over the Fermi surface are at 300 K, without spin–orbit coupling. The plasma frequency is Drude's, unscreened. All electrons are taken to have one mean free path λ, which isn't calculated. Correlations that make electrons heavier are left out."], "caution": "The crystal's structure or ground state is in some doubt; see the notes after the results.", "values": {"plasma_frequency_eV": 4.86, "rms_fermi_velocity_1e5_m_per_s": 7.38, "resistivity_times_mean_free_path_1e-16_ohm_m2": 15.9, "lowest_plasma_frequency_eV": 4.06, "highest_plasma_frequency_eV": 5.34, "resistivity_times_mean_free_path_along_best_axis_1e-16_ohm_m2": 13.9, "resistivity_times_mean_free_path_along_worst_axis_1e-16_ohm_m2": 20.5}, "structure": {"cell": {"a": 11.279, "b": 4.296, "c": 4.848, "beta": 108.04}, "sites": [["Sr", "2a", 0, 0, 0], ["Cu", "4i", 0.2595, 0, 0.862], ["Sn", "4i", 0.3539, 0, 0.4267]], "relaxed_in": "r²SCAN", "starting_structure": "a calculated one from the Materials Project"}, "ground_state": {"method": "r²SCAN", "program": "dft", "energy_above_hull_meV_per_atom": 0, "magnetic_order": "none"}, "notes_on_the_results": {"notes": ["The plasma frequency is 5.34 eV at 6° from a, 5.07 along b and 4.06 at 6° from the normal to the ab plane, with a root mean square of 4.86.", "The resistivity times λ is 13.9 × 10⁻¹⁶ Ω m² at 7° from a, 14.8 along b and 20.5 at 7° from the normal to the ab plane, with a harmonic mean of 15.9.", "The remaining notes are on the crystal's structure and ground state.", "Learned potentials relaxed some other structures of this formula and put them higher, and DFT didn't calculate them, so one may still be lower."]}, "run_times": {"this_property": ["r²SCAN single point with band energies (5 atoms, 420 k-points, bands at 216 k-points): 12 s on 4 vCPUs (AMD EPYC).", "r²SCAN single point with band energies, 2 runs (5 atoms, 420 k-points): 11 s (bands at 512 k-points) and 12 s (bands at 320 k-points) on 16 vCPUs.", "BoltzTraP2, band interpolation and Boltzmann transport, 2 runs (5 atoms): 8 s (3 bands, 216 irreducible k-points) and 10 s (4 bands, 512 irreducible k-points) on 4 vCPUs (AMD EPYC).", "Together these used 8.1 vCPU-minutes."]}}